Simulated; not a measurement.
{"formula": "Ag2GeO3", "space_group": "P2_12_12_1", "property": "point defect", "of": {"defect": "Ge vacancy"}, "method": {"name": "r²SCAN supercell at one k-point, searched from several starting structures in PBEsol, corrected for its size, and set against HSE06's band edges", "program": "VASP 6.6.1, with our DFT code for the band edges and the permittivity, and pydefect 0.10.1 for the correction", "known_error": "This sort of defect wasn't checked systematically, but donors' levels deeper than 0.1 eV were 0.4 eV from measured ones on average, and anion vacancies' 0.6 eV; formation energies were 0.5 eV off for Schottky and Frenkel pairs, nearly all in halides, and a like calculation of neutral oxygen vacancies was 0.8 eV off."}, "notes": ["Charges from +4 to −4 were calculated, in a supercell of 96 atoms whose images lie 11.6 Å apart. There, at one mean-value k-point, away from Γ, VASP relaxed 81 defect structures with PBEsol, and then, with r²SCAN, the best at each charge that the defect held. A relaxation stops, often at its first step in the second functional, once it is predicted to gain under 4 meV more in the first or 8 meV in the second, and that gain is counted. One that runs out of steps may have up to 50 meV left. The size correction (after Kumagai and Oba) uses a static permittivity of 9.2 to 9.7 by axis, from our DFT code's perturbation theory with r²SCAN. That functional gives this crystal a direct gap of only 0.51 eV, so the permittivity is a rough one, from a coarse k-mesh that avoids the points of high symmetry.", "At a charge of −2 or above, the vacancy's holes can bond the anions around it in many ways. So further starting structures brought those anions together, or moved one towards the empty site. The most promising new structures, if any, were also relaxed in r²SCAN, and count where it finds them clearly lower. A still lower one isn't ruled out.", "The remaining notes are on the crystal's structure and ground state.", "r²SCAN puts Cu's and Ag's filled d levels too high, so such a compound's gap is typically 0.8 to 1.5 eV too narrow, and can close."], "caution": "Some of these results are doubtful; see the notes after them.", "values": {"host_band_gap_eV": 1.31, "stable_charges": null, "transition_levels": [{"charges": "+1/0", "above_valence_band_eV": null, "below_conduction_band_eV": null}, {"charges": "0/-1", "above_valence_band_eV": null, "below_conduction_band_eV": null}], "formation_energy_with_fermi_level_at_valence_band_top_eV": {"+1": 2.99, "0": null, "-1": 4.1, "-2": 5.85, "-3": 6.72}, "formation_energy_with_fermi_level_in_mid_gap_eV": null, "growth_for_these_energies": {"chemical_potentials_from_elements_at_0_K_eV": {"Ge": -4.7}, "in_equilibrium_with": ["the phases into which the crystal would decompose, in its place", "solid GeO₂ from the Materials Project", "solid Ag₄GeO₄ (structure by analogy)", "solid Ag₅GeO₄ from the Materials Project"]}, "unpaired_electrons": {"+1": 1, "0": 0, "-1": 1}}, "structure": {"cell": {"a": 4.655, "b": 6.985, "c": 10.569}, "sites": [["Ag", "4a", 0.0174, 0.1039, 0.2729], ["Ag", "4a", 0.0905, 0.1292, 0.6245], ["Ge", "4a", 0.019, 0.6319, 0.5646], ["O", "4a", 0.1516, 0.9154, 0.959], ["O", "4a", 0.1945, 0.6436, 0.7107], ["O", "4a", 0.2279, 0.3282, 0.9404]], "relaxed_in": "r²SCAN", "starting_structure": "a calculated one from the Materials Project"}, "ground_state": {"method": "r²SCAN", "program": "our DFT code", "energy_above_hull_meV_per_atom": 15, "magnetic_order": "none"}, "notes_on_the_results": {"notes": ["Aligned by the mean electrostatic potential, HSE06's valence-band top lies 0.71 eV below r²SCAN's, and its conduction-band bottom 0.19 eV above r²SCAN's, whose gap is 0.41 eV with the supercell's settings. Unless it is said below, a deep level stays put while those edges move, so its depth changes by that edge's shift.", "At a charge of +1 the hole has a wide orbital made of the band's own states, so that hole's energy is counted from the valence-band top, and moves with it from r²SCAN to HSE06.", "At a charge of −1, with one unpaired electron and 63% of the atoms' spin on two O, one O atom nearby moves 1.1 Å towards the site, and then has 1 O at 1.42 Å, while 2 other O atoms move 0.6 Å. At a charge of +1, with one unpaired electron and 54% of the atoms' spin on two O, one O atom nearby moves 1.3 Å towards the site, and then has 1 O at 1.29 Å.", "At a charge of 0 it or the atoms near it can rearrange, but the best such structure that was found misses being stable by 0.02 eV where it comes nearest: one O atom nearby moves 2.2 Å, into the empty site, and then has 1 O at 1.36 Å.", "By these energies the crystal can't form from O₂ at 1000 K and 1 bar (−1.10 eV for O), so, of the growths that its competing phases allow, the one that needs the least of that gas is taken, whether or not it is the best. These energies put the crystal 15 meV per atom above its competing phases of other formulas, which is within the functional's error, so it is taken as level with them, which narrows the chemical potentials' range or fixes them.", "The following capture's numbers are only for information, and aren't settled, since the energy of one of its two charges isn't. At a charge of +1 the defect can capture an electron from the conduction-band bottom, which frees 0.73 eV. The atoms then move, by 5.9 amu^½ Å in mass-weighted distance, and give 0.33 eV to phonons, so the emission peaks at 0.40 eV. Of that relaxation, 0.14 eV is the correction for the cell's size, mostly for the ions' polarisation beyond it. The motion and its forces are only those within the cell. By the forces that set off that motion, the phonons' mean energy is 75 meV, and so the Huang–Rhys factor is 4.4. That makes the band 0.37 eV wide at half its height in the cold, and 0.39 eV at 300 K. The two states' parabolas cross 0.12 eV up, which is the classical barrier to capture without light. Any error in HSE06's gap passes into these energies. This capture is at the level (+1/0), 0.58 eV above the valence-band top and 0.73 eV below the conduction-band bottom. That isn't among the levels above, since the state at a charge of 0 misses being stable by 0.02 eV where it comes nearest. In that state, one O atom nearby moves 2.2 Å, into the empty site, and then has 1 O at 1.36 Å.", "The charge 0 may be stable, since it gives way only to a state with a further hole in a wide orbital, which so small a cell favours. So its energy and levels aren't settled. That charge may be the lowest in mid-gap, so the energy there isn't settled. A separate search, for the crystal's neutral vacancies, which our DFT code relaxed from a learned potential's guesses, found this defect lower, with a formation energy at the valence-band top of 2.91 eV at a charge of 0. So which charges are stable isn't settled, nor is any level or energy that this undercuts.", "These numbers aren't settled, and are only for information. The charges that came out stable are +1 and −1. With the Fermi level at the valence-band top, the formation energy came out at 3.56 eV at a charge of 0. Counted from the valence-band top, the runs put the level (+1/−1) at 0.56 eV. In mid-gap the formation energy came out at 3.45 eV.", "With the Fermi level at the valence-band top, the formation energy is 5.87 eV at a charge of +4, 3.56 eV at +2 and 10.29 eV at −4. By these runs those charges are never stable, and in a larger cell the defect may not keep them.", "The size correction reaches 1.9 eV, so the energy at a charge of −3 is less sure. Only the nearest neighbours are listed, so longer bonds may be left out."]}, "run_times": {"this_property": ["Our DFT code, r²SCAN single point (24 atoms, 36 k-points): 24 s on 4 vCPUs (AMD EPYC).", "Our DFT code, HSE06 single point with band energies (24 atoms, 64 k-points, bands at 1 k-point): 2.7 min on 32 vCPUs (AMD EPYC).", "Our DFT code, r²SCAN single point with band energies (24 atoms, 64 k-points, bands at 4 k-points): 1.7 min on 4 vCPUs (Intel Xeon).", "Our DFT code, r²SCAN DFPT permittivity and Born charges with their ground state (24 atoms, 30 k-points): 5.7 min on 16 vCPUs (AMD EPYC).", "Our DFT code, r²SCAN DFPT Γ-point phonons with their ground state (24 atoms, 30 k-points): 79 min on 16 vCPUs (AMD EPYC).", "pydefect, finite-size charge corrections, 79 runs: 2 to 3 s each on 4 vCPUs, summing to 3.3 min.", "Its runs, timed or not, include those on the perfect crystal, and any on an element, but not those behind its hull of competing phases."]}}